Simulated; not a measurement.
{"formula": "CdTe", "space_group": "F-43m", "property": "a dopant's or impurity's charge states, levels and formation energy", "of": {"defect": "S on Te's site"}, "series": ["Guests on Te's site in CdTe (F-43m)", "S on Te's site in different crystals"], "results": {"r²SCAN+rVV10": {"method": {"name": "r²SCAN+rVV10 supercell at one k-point, searched from several starting structures in PBEsol, corrected for its size, and set against HSE06's band edges, with the energies of the states that are stable or nearly so from a larger supercell of 128 atoms at four k-points", "program": "VASP 6.6.1 for the supercells and the alignment of the band edges, and our DFT code for the host's permittivities, gap in HSE06 and competing phases, with our own scripts for the search, the relaxations and the size correction", "known_error": "As it's run here, against 16 measured levels of s and p elements on a site (12 in Si or Ge), this method was 0.09 eV off on average, or 7% of the gap (34% at worst), where guessing mid-gap is 31% off. That passed our mark. It gave no value for 2 more. The tests of the method as it's run here weren't blind: the calculation, and our rules for which values count, were refined after results on those cases had been seen, though nothing was fitted to them. Formation energies were checked only for 8 interstitial 3d metals in Si, and were 0.43 eV (16%) from measured ones on average, and mostly too low.", "formation_energies": "They are VASP's, all lowered by 0.02 eV, which is our DFT code's difference from it on single points at a charge of 0, each with its own elements. That is because VASP's PAW files here are lighter."}, "values": {"host_band_gap_in_HSE06_eV": 1.57, "stable_charges": [0], "transition_levels": [], "formation_energy_with_fermi_level_at_valence_band_top_eV": {"0": 0.23, "-1": 2.66}, "formation_energy_with_fermi_level_in_mid_gap_eV": 0.23, "growth_for_these_energies": {"favours_the_defect": "most", "chemical_potentials_from_elements_at_0_K_eV": {"S": -1.57, "Te": -1.03}, "in_equilibrium_with": ["solid CdS from the Materials Project"]}}, "bader_charges": {"method": "Bader's partition of r²SCAN+rVV10's density in our DFT code, on VASP's structures and spins, in units of e. They are usually much smaller than formal charges.", "by_the_cell's_charge": {"0": {"guest": -0.93, "atom_that_it_replaces": -0.61, "nearest_neighbours": [{"element": "Cd", "count": 4, "mean_charge": 0.71, "in_the_perfect_crystal": 0.61}]}}}, "second_code": {"method": "Our DFT code repeated the stable states in r²SCAN+rVV10 as single points on VASP's structures and spins, with its own PAW files and its own energies of the elements. It then searched each for a lower electronic state, with the spin free and the atoms held. The structures, the band edges, any change in a larger supercell and any hydrogen-like estimate are taken from the first calculation, so those aren't checked.", "formation_energy_from_the_elements_in_mid_gap": {"VASP_eV": -0.29, "dft_eV": -0.31, "difference_as_percent": -7.7}, "search_by_charge": {"0": "It found no state more than 0.05 eV lower."}}}, "HSE06": {"method": {"name": "HSE06 supercell at one k-point, with the atoms relaxed from where r²SCAN+rVV10 left them after a search in PBEsol, and corrected for its size, with r²SCAN+rVV10's changes of energy in a larger supercell of 128 atoms at four k-points", "program": "Our DFT code, after the semilocal runs in VASP 6.6.1, with our own scripts for the search, the relaxations and the size correction", "known_error": "As it's run here, against 18 measured levels of s and p elements on a site (13 in Si or Ge), this method was 0.08 eV off on average, or 9% of the gap (36% at worst), and mostly too high, where guessing mid-gap is 32% off. That passed our mark. The tests of the method as it's run here weren't blind: the calculation, and our rules for which values count, were refined after results on those cases had been seen, though nothing was fitted to them."}, "values": {"host_band_gap_eV": 1.57, "stable_charges": [0], "transition_levels": []}}, "DD-RSH-CAM": {"method": {"name": "DD-RSH-CAM supercell at one k-point, with the atoms relaxed from where r²SCAN+rVV10 left them after a search in PBEsol, and corrected for its size, with r²SCAN+rVV10's changes of energy in a larger supercell of 128 atoms at four k-points", "program": "Our DFT code, after the semilocal runs in VASP 6.6.1, with our own scripts for the search, the relaxations and the size correction", "known_error": "As it's run here, against 16 measured levels of s and p elements on a site (13 in Si or Ge), this method was 0.10 eV off on average, or 10% of the gap (42% at worst), and mostly too high, where guessing mid-gap is 31% off. That passed our mark. It gave no value for 2 more. The tests of the method as it's run here weren't blind: the calculation, and our rules for which values count, were refined after results on those cases had been seen, though nothing was fitted to them."}, "values": {"host_band_gap_eV": 1.96, "stable_charges": [0], "transition_levels": []}}}, "agreement": "The functionals r²SCAN+rVV10, HSE06 and DD-RSH-CAM agree that this defect stays neutral, with no donor or acceptor level. These results aren't independent: the hybrids start from r²SCAN+rVV10's structures and spins, or from each other's, and try no other charge, and r²SCAN+rVV10 takes HSE06's band edges.", "formation_energy_from_the_elements_in_mid_gap": {"about": "The guest comes from its element at 0 K, and any atom that it replaces returns to its own, so no compound limits their chemical potentials. The Fermi level is in the middle of HSE06's gap, and each method has its own lowest charge there. The elements have r²SCAN's structures and magnetic orders in each method, but for weak moments and moves worth under 0.05 eV, and any change that r²SCAN found in a larger supercell is added in each. Unless it's noted otherwise, the r²SCAN and rev-vdW-DF2 values are VASP's, shifted by our DFT code's difference from it on single points in r²SCAN. The HSE06 value comes from the same code and supercells as its levels, with no dispersion forces. The rev-vdW-DF2 value comes from single points in VASP on r²SCAN's structures and spins, at each charge within 0.5 eV of the lowest in r²SCAN. HSE06's and rev-vdW-DF2's formation energies haven't been checked against measurements.", "r²SCAN+rVV10": {"program": "VASP, shifted towards our DFT code", "charge": 0, "energy_eV": -0.31}, "HSE06": {"program": "our DFT code", "charge": 0, "energy_eV": -0.24, "by_charge_with_fermi_level_at_valence_band_top_eV": {"0": -0.24}}, "rev-vdW-DF2": {"program": "VASP, shifted towards our DFT code", "charge": 0, "energy_eV": -0.42}, "agreement": {"on_the_sign": "they agree", "spread_eV": 0.18, "spread_as_percent_of_the_mean_size": 56}}, "explaining_quantities": {"about": "These are for the first supercell, and the charges that came out stable, except those whose energy is only an estimate. Each functional relaxes from the last one's structure, and stops once it's predicted to gain under 8 meV more (16 in r²SCAN, after its first step), so distances may be a few hundredths of an Å off its own minimum, or still the last one's. One k-point can split bonds that should be equal, by as much as 6% for a soft centre in a narrow gap, and so a splitting of that size doesn't show a real distortion. A guest's move off its site may be false too. Orbitals are Kohn–Sham ones at the supercell's one k-point, which misses the band edges, and count from that functional's own valence-band top with no correction for the cell's charge, so they aren't transition levels. The nearest atoms needn't all be bonded.", "host_band_edges_on_r²SCAN+rVV10's_structure_with_the_mean_potentials_aligned": {"r²SCAN+rVV10": {"valence_band_top_eV": 0.0, "conduction_band_bottom_eV": 1.17}, "HSE06": {"valence_band_top_eV": -0.25, "conduction_band_bottom_eV": 1.32}}, "host_static_permittivity_in_r²SCAN_principal_values": [10.4, 10.4, 10.4], "r²SCAN+rVV10": {"moments_and_shares": "within VASP's atomic spheres", "nearest_atoms_of_the_replaced_atom_Å": {"Cd": [2.81, 2.82, 2.83, 2.83]}, "by_charge": {"0": {"no_atom_moved_in_this_functional": true, "nearest_atoms_Å": {"Cd": [2.6, 2.6, 2.61, 2.62]}, "guest_off_its_site_Å": 0.02, "largest_move_of_a_host_atom_Å": 0.24, "the_cell's_moment_μB": 0, "highest_filled_orbital": {"eV": -0.09, "percent_on_the_guest": 1}, "lowest_empty_orbital": {"eV": 1.94, "percent_on_the_guest": 5}}}}, "HSE06": {"moments_and_shares": "Hirshfeld's and Voronoi's, in our DFT code", "nearest_atoms_of_the_replaced_atom_Å": {"Cd": [2.81, 2.82, 2.83, 2.83]}, "by_charge": {"0": {"no_atom_moved_in_this_functional": true, "nearest_atoms_Å": {"Cd": [2.6, 2.6, 2.61, 2.62]}, "guest_off_its_site_Å": 0.02, "largest_move_of_a_host_atom_Å": 0.24, "the_cell's_moment_μB": 0, "highest_filled_orbital": {"eV": -0.12, "percent_on_the_guest": 1}, "lowest_empty_orbital": {"eV": 2.4, "percent_on_the_guest": 5}}}}, "DD-RSH-CAM": {"moments_and_shares": "Hirshfeld's and Voronoi's, in our DFT code", "nearest_atoms_of_the_replaced_atom_Å": {"Cd": [2.81, 2.82, 2.83, 2.83]}, "by_charge": {"0": {"no_atom_moved_in_this_functional": true, "nearest_atoms_Å": {"Cd": [2.6, 2.6, 2.61, 2.62]}, "guest_off_its_site_Å": 0.02, "largest_move_of_a_host_atom_Å": 0.24, "the_cell's_moment_μB": 0, "highest_filled_orbital": {"eV": -0.12, "percent_on_the_guest": 1}, "lowest_empty_orbital": {"eV": 2.78, "percent_on_the_guest": 5}}}}}, "structure": {"host": {"relaxed_in": "r²SCAN+rVV10", "relaxed_by": "our DFT code", "cell": {"a": 6.517}, "sites": [["Cd", "4a", 0, 0, 0], ["Te", "4c", 0.25, 0.25, 0.25]], "starting_structure": "a measured one from the Crystallography Open Database"}, "defect_in_r²SCAN+rVV10": {"supercell_vectors_Å": [[9.775, 0.0, -9.775], [0.0, 9.775, -9.775], [9.775, 9.775, 0.0]], "the_16_nearest_atoms_from_the_guest_by_charge_Å": {"0": [["Cd", -1.51, -1.49, -1.51], ["Cd", 1.52, -1.49, 1.5], ["Cd", 1.5, 1.52, -1.49], ["Cd", -1.51, 1.52, 1.5], ["Te", 0.02, -3.22, 3.22], ["Te", -0.01, -3.21, -3.23], ["Te", -3.23, -3.21, -0.02], ["Te", -3.22, 0.01, -3.23], ["Te", 3.21, 3.23, 0.0], ["Te", 3.24, -3.21, 0.0], ["Te", -3.23, 0.03, 3.22], ["Te", 3.24, 0.0, 3.22], ["Te", 3.22, 0.03, -3.23], ["Te", -0.03, 3.24, 3.22], ["Te", -3.22, 3.25, 0.01], ["Te", 0.03, 3.24, -3.23]]}}}, "notes": {"on all the methods": ["Charges from +2 to −2 were calculated, in a supercell of 54 atoms whose images lie 13.8 Å apart. There, at one mean-value k-point, away from Γ, VASP relaxed 21 defect structures with PBEsol, and then, with r²SCAN+rVV10, the best at each charge that the defect held. A relaxation stops, often at its first step in the second functional, once it is predicted to gain under 4 meV more in the first or 8 meV in the second (16 after its first step), and that gain is counted. One that runs out of steps may have up to 50 meV left. The size correction (after Kumagai and Oba) uses a static permittivity of 10.4. Of the structures in PBEsol, 4 began from random distortions, at a charge of 0. Where PBEsol left other forms near the best there, the lowest few were relaxed in r²SCAN+rVV10 too. That stage found no clearly lower state that is counted.", "At a charge of 0, it has 4 Cd at 2.61 Å, where Te had 4 Cd at 2.82 Å.", "An electron that might trap itself beside it wasn't sought.", "Only the nearest neighbours are listed, so longer bonds may be left out.", "Every value leaves out spin–orbit coupling, which in r²SCAN+rVV10 narrows the host's gap by 0.26 eV (22%).", "The host was relaxed with its symmetry kept. On a coarser k-mesh that both codes took, VASP's gap with the supercell's PAW files differs from our DFT code's in HSE06 by −0.092 eV (−5.8%), and in DD-RSH-CAM by −0.060 eV (−3.1%). The conduction-band bottom is set by our DFT code's gap, so depths below it from VASP's cells would change by as much against VASP's own.", "DD-RSH-CAM's share of exact exchange comes from the electronic permittivity in r²SCAN, and wasn't made self-consistent. Fitted to the screening in the random-phase approximation on r²SCAN's bands, its inverse range is 1.14 Å⁻¹.", "The search can still miss a lower structure. In 91 settled defects of a random sample, twelve further random starting structures at each charge that they held lowered the least energy at some Fermi level by over 0.1 eV in 11, in r²SCAN's first supercell. The median of those falls was 0.4 eV (17% of the gap), and the largest 1.9 eV. Counting unstable charges too, 27 of 424 states fell by over 0.1 eV. This record's values include no such further random structures.", "To scale any error here, 0.1 eV is 6.3% of this crystal's gap in HSE06. The tests and other runs of ours that the methods' notes cite mostly used earlier builds of the programs."], "on r²SCAN+rVV10": ["Aligned by the mean electrostatic potential, HSE06's valence-band top lies 0.25 eV below r²SCAN+rVV10's, and its conduction-band bottom 0.15 eV above r²SCAN+rVV10's, whose gap is 1.17 eV with the supercell's settings. Unless it is said below, a deep level stays put while those edges move, so its depth changes by that edge's shift.", "With r²SCAN+rVV10, VASP also relaxed the states that are stable or nearly so in a larger supercell, of 128 atoms whose images lie 18.4 Å apart, and corrected them likewise. That changed their energies by −0.04 eV at 0. In that cell they and the perfect crystal were last relaxed with four k-points in place of one, which by itself changed their energies by up to 0.01 eV. The results include those changes, while the structures are the first cell's. Any other charge takes the change of the nearest one that was repeated. Counting from the valence-band top, the first cell alone gave no level in the gap.", "The defect is neutral at every Fermi level, with no level in the gap.", "With the Fermi level at the valence-band top, the formation energy is 1.69 eV at a charge of +2. By these runs that charge is never stable, and in a larger cell the defect may not keep it.", "At a charge of −1, where it isn't stable, the last carriers may be the band's own, which only so small a cell holds near the defect.", "The chemical potentials rest on energies at 0 K in r²SCAN+rVV10, by our DFT code, of the elements, the host and any competing phases, each relaxed within its symmetry and searched for lower magnetic states in small cells. Those phases were picked from lists of known and predicted crystals by earlier calculations and learned potentials' estimates, so one may have been missed. Unmeasured cells that seem to be only the host with a little of the guest weren't counted.", "The formation energy depends only on the difference between the two chemical potentials, and other pairs may give the same."], "on HSE06": ["Our DFT code then relaxed the perfect cell and three of the defect's structures in HSE06, on the same lattice but without dispersion forces. The perfect cell's atoms hardly moved. The valence-band top is the perfect cell's highest level, moved by HSE06's step from its k-point to the true top, and the gap of 1.6 eV is HSE06's by our DFT code.", "At each structure's end our DFT code searched for a lower electronic state, with the net spin free. The atoms were held in that search, so it can miss a state that is lower only once they have moved. For the states that count it found none more than 0.03 eV lower.", "With r²SCAN+rVV10, VASP also relaxed the states that are stable or nearly so in a larger supercell, of 128 atoms whose images lie 18.4 Å apart, and corrected them likewise. That changed their energies by −0.04 eV at 0. In that cell they and the perfect crystal were last relaxed with four k-points in place of one, which by itself changed their energies by up to 0.01 eV. HSE06 wasn't run in that cell, and its energies at those charges are given the same changes. Any other charge takes the change of the nearest one that was repeated.", "The defect is neutral at every Fermi level, with no level found in the gap. No positive state was found to be stable in the gap. No negative state was found to be stable in the gap.", "Counting from the valence-band top, the study from r²SCAN+rVV10's energies, in the same gap, has no level in the gap.", "The defect's own relaxation in HSE06 gained 0.01 eV at +2, 0.00 eV at 0 and 0.00 eV at −1."], "on DD-RSH-CAM": ["Our DFT code then relaxed the perfect cell and three of the defect's structures in DD-RSH-CAM, on the same lattice but without dispersion forces. The perfect cell's atoms hardly moved. The valence-band top is the perfect cell's highest level, moved by DD-RSH-CAM's step from its k-point to the true top, and the gap of 2.0 eV is DD-RSH-CAM's by our DFT code. DD-RSH-CAM's share of exact exchange falls from 100% at short range to 13% at long range, which is the inverse of the crystal's electronic permittivity, and is half way between at 0.4 Å.", "At each structure's end our DFT code searched for a lower electronic state, with the net spin free. The atoms were held in that search, so it can miss a state that is lower only once they have moved. For the states that count it found none more than 0.03 eV lower.", "With r²SCAN+rVV10, VASP also relaxed the states that are stable or nearly so in a larger supercell, of 128 atoms whose images lie 18.4 Å apart, and corrected them likewise. That changed their energies by −0.04 eV at 0. In that cell they and the perfect crystal were last relaxed with four k-points in place of one, which by itself changed their energies by up to 0.01 eV. DD-RSH-CAM wasn't run in that cell, and its energies at those charges are given the same changes. Any other charge takes the change of the nearest one that was repeated.", "The defect is neutral at every Fermi level, with no level found in the gap. No positive state was found to be stable in the gap. No negative state was found to be stable in the gap.", "Counting from the valence-band top, the study from r²SCAN+rVV10's energies, in HSE06's gap of 1.6 eV, has no level in the gap.", "The defect's own relaxation in DD-RSH-CAM gained 0.01 eV at +2, 0.00 eV at 0 and 0.00 eV at −1."]}, "run_times": ["HSE06 single point, with a search for lower states, in our DFT code (54 atoms): 442 s on 8 vCPUs (AMD EPYC).", "HSE06 relaxation, with a search for lower states, in our DFT code, 4 runs (54 atoms): 151 to 545 s each on 8 vCPUs (AMD EPYC).", "HSE06 band edges of the host in our DFT code (2 atoms): 4 s on 16 vCPUs (AMD EPYC).", "DD-RSH-CAM single point, with a search for lower states, in our DFT code (54 atoms): 529 s on 8 vCPUs (AMD EPYC).", "DD-RSH-CAM relaxation, with a search for lower states, in our DFT code, 4 runs (54 atoms): 184 to 1,297 s each on 8 vCPUs (AMD EPYC, Intel Xeon).", "DD-RSH-CAM band edges of the host in our DFT code (2 atoms): 7 s on 16 vCPUs (AMD EPYC).", "HSE06 single point of a reference in our DFT code, 2 runs (3 to 32 atoms): 22 to 44 s each on 8 vCPUs (AMD EPYC).", "r²SCAN+rVV10 single point, with a search for lower states, in our DFT code, 2 runs (54 atoms): 55 to 59 s each on 8 vCPUs (AMD EPYC).", "r²SCAN+rVV10 single point of a reference in our DFT code, 2 runs (3 to 32 atoms): 6 to 12 s each on 8 vCPUs (AMD EPYC)."]}